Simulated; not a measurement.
{"formula": "Mg2Al4Si5O18", "space_group": "Cccm", "property": "point defect", "of": {"defect": "Li on Mg's site"}, "method": {"name": "DD-RSH-CAM supercell at one k-point, with the atoms held where r²SCAN left them after a search in PBEsol, and corrected for its size", "program": "VASP 6.6.1, with our DFT code for the band gap and the permittivities, and pydefect 0.10.1 for the correction", "known_error": "Four deep acceptors' levels were 0.4 to 1.2 eV deeper than measured."}, "notes": ["Charges from +1 to −1 were calculated, in a supercell of 116 atoms whose images lie 9.7 Å apart. There, at one mean-value k-point, away from Γ, VASP relaxed nine defect structures with PBEsol, and then, with r²SCAN, the best at each charge that the defect held. A relaxation stops, often at its first step in the second functional, once it is predicted to gain under 4 meV more in the first or 8 meV in the second, and that gain is counted. One that runs out of steps may have up to 50 meV left. The size correction (after Kumagai and Oba) uses a static permittivity of 4.4 to 5.0 by axis.", "Only the nearest neighbours are listed, so longer bonds may be left out.", "In our tests on nine oxides of Zn, Cd or main-group metals, DD-RSH-CAM's gap was always wider than the measured one, by 0.7 eV on average. So this gap may be too wide, and levels may lie nearer one edge or both than is given.", "The remaining notes are on the crystal's structure and ground state.", "The gap in r²SCAN is typically 20 to 30% too narrow, by our tests."], "caution": "Some of these results are doubtful; see the notes after them.", "structure": {"cell": {"a": 9.721, "b": 17.09, "c": 9.37}, "sites": [["Mg", "8h", 0, 0.1624, 0.25], ["Al", "8k", 0.25, 0.25, 0.25], ["Al", "8l", 0.1916, 0.0508, 0], ["Si", "4a", 0, 0, 0.25], ["Si", "8l", 0.0781, 0.3071, 0], ["Si", "8l", 0.2381, 0.6355, 0], ["O", "8l", 0.0797, 0.6648, 0], ["O", "8l", 0.1851, 0.3774, 0], ["O", "8l", 0.2499, 0.5435, 0], ["O", "16m", 0.0836, 0.0625, 0.1511], ["O", "16m", 0.1028, 0.2524, 0.1413], ["O", "16m", 0.189, 0.1737, 0.3584]], "relaxed_in": "r²SCAN", "starting_structure": "a calculated one from the Materials Project"}, "values": {"host_band_gap_eV": 9.89, "stable_charges": [0, -1], "further_charges_may_be_stable": true, "transition_levels": [{"charges": "0/-1", "above_valence_band_eV": 3.04, "below_conduction_band_eV": 6.84}]}, "ground_state": {"method": "r²SCAN", "program": "our DFT code", "energy_above_hull_meV_per_atom": 0, "magnetic_order": "none"}, "notes_on_the_results": {"notes": ["VASP then ran DD-RSH-CAM on three of the defect's structures and on the perfect cell, with the atoms held. Those are the states that were stable in r²SCAN or might become so, and the hybrid hasn't tested any other charge. The valence-band top is the perfect cell's highest level, moved by r²SCAN's step from its k-point to the true top, and the gap of 9.9 eV is DD-RSH-CAM's by our DFT code. DD-RSH-CAM's share of exact exchange falls from 100% at short range to 43% at long range, which is the inverse of the crystal's electronic permittivity, and is half way between at 0.4 Å.", "As the Fermi level rises through the gap, the defect's charge goes from 0 to −1. (0/−1) lies 3.04 eV above the valence-band top and 6.84 eV below the conduction-band bottom. No positive state was found to be stable in the gap (but no starting structure put a second hole into the first one's distortion).", "Counting from the valence-band top, the study from r²SCAN's energies, in HSE06's gap of 6.7 eV, has (0/−1) at 1.86 eV. That puts (0/−1) 4.86 eV below HSE06's conduction-band bottom. That study's energy at a charge of 0 isn't plain r²SCAN's, whose self-interaction tends to spread a carrier. The trapped hole's energy is taken from its orbital, as calculated in the same structure without that carrier.", "At a charge of −1, it has 6 O at 2.15 to 2.18 Å, where Mg had 6 O at 2.10 Å. At a charge of 0, with one unpaired electron and 79% of the atoms' spin on one O, it has 6 O at 2.01 to 2.44 Å, where Mg had 6 O at 2.10 Å.", "At a charge of 0, DD-RSH-CAM leaves a force of 1.7 eV/Å, net of any in the perfect cell, on an atom, so that state might gain up to some tenths of an eV by relaxing. With self-interaction taken out, the study in r²SCAN traps a hole 1.86 eV from the valence-band top, at a charge of 0. Methods can differ by half an eV or more on such a carrier, even on one structure.", "The remaining notes are on the crystal's structure and ground state.", "Learned potentials relaxed some other structures of this formula and put them higher, and DFT didn't calculate them, so one may still be lower."]}, "run_times": {"this_property": ["Our DFT code, r²SCAN DFPT permittivity and Born charges with their ground state (58 atoms, 16 k-points, further k-points of its own for the field's response): 41 s on 16 vCPUs (AMD EPYC).", "Our DFT code, RPA@r²SCAN dielectric matrix at one q-point with its ground state (58 atoms, 1 k-point, 3,247 empty bands, 100 eV screening cutoff): 3.2 min on 16 vCPUs (AMD EPYC).", "Our DFT code, DD-RSH-CAM single point (58 atoms, 8 k-points): 2.5 min on 32 vCPUs (AMD EPYC).", "Our DFT code, DD-RSH-CAM's screened stand-in single point with band energies (58 atoms, 8 k-points, bands at 1 k-point): 2.7 min on 32 vCPUs (AMD EPYC).", "Our DFT code, r²SCAN single point (58 atoms, 16 k-points): 33 s on 4 vCPUs (AMD EPYC).", "Our DFT code, HSE06 single point with band energies (58 atoms, 8 k-points, bands at 1 k-point): 2.2 min on 32 vCPUs (AMD EPYC).", "Our DFT code, r²SCAN single point with band energies (58 atoms, 3×3×3 k-mesh, bands at 4 k-points): 15 s on 16 vCPUs (AMD EPYC).", "Our DFT code, r²SCAN DFPT Γ-point phonons, permittivity and Born charges with their ground state (58 atoms, 16 k-points, further k-points of its own for the field's response): 4.8 min on 16 vCPUs (AMD EPYC).", "pydefect, finite-size charge corrections, 17 runs: 2 to 5 s each on 4 vCPUs, summing to 55 s.", "Its runs, timed or not, include those on the perfect crystal, and the semilocal search for the defect's structures."]}}